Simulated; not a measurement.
{"formula": "Na3Sc3CrO8", "space_group": "R-3m", "property": "refractive index and optical absorption", "method": {"name": "r²SCAN+U by independent particles, moved to HSE06's gap, without excitons, local fields, phonons or spin–orbit coupling", "program": "dft", "known_error": "We have no test on magnets, and in our tests on 54 other crystals with direct gaps over 1.2 eV, it missed the refractive index measured below the gap by 3% on average."}, "notes": ["The onsets share the error of HSE06's gap. In our tests on 44 magnetic insulators of 3d metals, HSE06 missed the measured gap, mostly an edge of absorption, by 0.7 eV on average, and was usually too wide.", "The remaining notes are on the crystal's structure and ground state.", "r²SCAN+U can choose the wrong magnetic order, or give one to a crystal that really has none."], "caution": "Some of these results are doubtful; see the notes after them.", "structure": {"cell": {"a": 6.185, "c": 16.249}, "sites": [["Na", "9d", 0.5, 0, 0.5], ["Sc", "9e", 0.5, 0, 0], ["Cr", "3a", 0, 0, 0], ["O", "6c", 0, 0, 0.2662], ["O", "18h", 0.1542, 0.8458, 0.0641]], "relaxed_in": "r²SCAN+U (U = 1 eV on Cr)", "starting_structure": "a calculated one from the Alexandria database"}, "values": {"refractive_index_at_long_wavelengths": 1.9, "electronic_permittivity": 3.62, "refractive_index_at_589_nm": 1.96, "refractive_index_at_589_nm_by_polarisation": {"across c": 2.01, "along c": 1.84}, "birefringence_at_long_wavelengths": 0.161, "birefringence_at_589_nm": 0.177, "abbe_number": null, "onset_of_direct_absorption_at_1_per_μm_eV": 2.76, "onset_above_band_gap_eV": 0.05, "onset_of_direct_absorption_at_10_per_μm_eV": 4.08, "direct_absorption_at_589_nm_per_μm": 0, "efficiency_of_an_ideal_solar_cell_0.5_μm_thick_by_direct_absorption_percent": 4.6}, "ground_state": {"method": "r²SCAN+U", "program": "dft", "energy_above_hull_meV_per_atom": 66, "magnetic_order": "antiferromagnetic", "kind_of_order_is_decided_in_this_method": false}, "notes_on_the_results": {"notes": ["Every transition is moved up by 1.65 eV, which makes the least direct gap 2.74 eV, as in HSE06. The band gap in HSE06 is 2.70 eV, and without phonons nothing is absorbed between the two.", "The transition across r²SCAN+U's least direct gap is forbidden or nearly so: its Kane energy 2|p|²/m is under 0.01 eV. No transition at that point up to 3.0 eV higher has a mean Kane energy of 1 eV.", "Some polarisation reaches 1 per μm at 2.74 eV, but from 3.00 to 3.36 eV none does, and only at 3.44 eV do they all. By axis, it is first reached at 2.75 eV across c and 2.83 eV along c. In between, the strongest absorption falls back to 0.00 per μm, at 3.18 eV.", "Up to 10 eV, the mean ε₂, smoothed by 0.1 eV, has 7 peaks, of which the lowest in energy and the most prominent are 0.53 at 3.5 eV, 0.93 at 4.1 eV, 3.1 at 6.3 eV and 4.0 at 8.2 eV.", "The mean index rises by 0.0513 from 656 to 486 nm, for an Abbe number of 18.6, which doesn't count, since the crystal absorbs at or near those wavelengths.", "Sunlight (AM1.5G) offers 4.0 mA/cm² above the band gap of 2.70 eV, of which a film 500 nm thick on a mirror, with no reflection at its front, absorbs 2.1. With only the radiative loss of a perfect absorber with that gap, a film's efficiency would be 4.6%. That is as uncertain as the absorption near the edge.", "The shift exceeds the gap that it corrects, so the strength of the absorption near the edge is uncertain. Where that absorption is strong, the index is uncertain too, even at long wavelengths. In a magnet one shift for all transitions is crude, and those within an ion's own shell, which colour many such crystals, are missing.", "The order of its spins splits polarisations that the given structure makes alike, so the spread of the onsets is unsure, and the birefringence may owe something to that order.", "A weaker band lies below the main absorption, and the onset at 1 per μm may be either's.", "The remaining notes are on the crystal's structure and ground state.", "The magnetic order is undecided, since the lowest states are too close to rank with confidence.", "The gap depends on the order: in r²SCAN+U and on the same k-points, another state, with a net moment of 2.0 μB per formula unit, has a gap that is 0.20 eV narrower.", "In our tests on oxides of tetravalent or pentavalent Cr, so narrow a gap in r²SCAN with a U was typically a quarter of HSE06's. So it may be several times too narrow, though the only one that we could set against measurement was too wide."]}, "run_times": {"this_property": ["HSE06 single point with band energies (30 atoms, 24 k-points, bands at 7 k-points, spin-polarised): 4.7 min on 16 vCPUs (Intel Xeon).", "r²SCAN+U single point with independent-particle optics (30 atoms, 108 k-points, 244 bands, k·p interpolation between the k-points, spin-polarised): 3.9 min on 16 vCPUs (Intel Xeon).", "r²SCAN+U single point with independent-particle optics (30 atoms, 108 k-points, 1 k-point for the optics, 78 empty bands, spin-polarised): 85 s on 16 vCPUs (Intel Xeon).", "Together these used 2.7 vCPU-hours."]}}